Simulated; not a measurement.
{"formula": "Ag3TcCl7", "space_group": "Cm", "property": "effective masses", "method": {"name": "r²SCAN+rVV10 without spin–orbit coupling or phonons, as the bare bands' conductivity masses, averaged over each edge's carriers at 300 K", "program": "The DFT code and BoltzTraP2 26.3.1"}, "notes": ["A carrier's mass is the harmonic mean over directions.", "The distance to the next band is the least at one k-point, among the states within 0.1 eV of the edge.", "The moments are held in their order, which a real crystal may have lost at 300 K. Another order, even of nearly the same energy, can halve or double a heavy mass.", "The remaining notes are on the crystal's structure and ground state.", "Without a U, the gap in r²SCAN+rVV10 of a compound with moments on an open d shell can be several times too narrow.", "r²SCAN+rVV10 can choose the wrong magnetic order, or give one to a crystal that really has none."], "caution": "Some of these results are doubtful; see the notes after them.", "values": {"electron_mass_mₑ": 6.5, "electron_masses_by_direction_mₑ": {"along b": 5.7, "along [10−1]": 6.4, "at 17° from [101]": 7.6}, "electron_density_of_states_mass_mₑ": 4.8, "effective_density_of_conduction_states_at_300_K_per_cm3": 2.7e+20, "distance_to_the_next_conduction_band_of_its_spin_eV": 0.04, "hole_mass_mₑ": 3.1, "hole_masses_by_direction_mₑ": {"along b": 1.8, "at 10° from [101]": 3.9, "at 7° from [10−1]": 6.3}, "hole_density_of_states_mass_mₑ": 2.9, "effective_density_of_valence_states_at_300_K_per_cm3": 1.3e+20, "distance_to_the_next_valence_band_of_its_spin_eV": 0.1}, "structure": {"cell": {"a": 8.409, "b": 9.894, "c": 6.294, "beta": 104.31}, "sites": [["Ag", "2a", 0, 0, 0], ["Ag", "4b", -0.0546, 0.253, 0.5296], ["Tc", "2a", 0.4824, 0, 0.0623], ["Cl", "2a", 0.2797, 0, 0.2755], ["Cl", "2a", 0.6768, 0, 0.8534], ["Cl", "2a", 0.9892, 0, 0.5876], ["Cl", "4b", 0.1307, 0.3279, 0.2897], ["Cl", "4b", 0.3315, 0.1739, 0.8493]], "relaxed_in": "r²SCAN+rVV10", "starting_structure": "a calculated one from the Alexandria database"}, "ground_state": {"method": "r²SCAN+rVV10", "program": "dft", "energy_above_hull_meV_per_atom": 59, "magnetic_order": "antiferromagnetic"}, "notes_on_the_results": {"notes": ["The gap of these bands, 1.07 eV, is well under HSE06's, 2.02, so their edges may be other states than the real ones, or have other shapes.", "The magnetic cell is twice as large as the crystal's primitive cell. That folds the bands, so the next band can be the same one, brought from another wavevector.", "The remaining notes are on the crystal's structure and ground state.", "The crystal's relaxation moved far from the starting structure."], "on_the_method": {"known_error": "We have no test on magnets or on bands as narrow as its electrons' and holes', whose masses depend strongly on the functional, and whose real carriers often hop as small polarons."}}, "run_times": {"this_property": ["r²SCAN+rVV10 single point with band energies, 7 runs (22 atoms, 96 k-points, spin-polarised): from 59 s (bands at 33 k-points) to 6.0 min (bands at 160 k-points) on 16 vCPUs, summing to 21 min.", "BoltzTraP2, band interpolation and Boltzmann transport (22 atoms, 14 bands, 289 irreducible k-points): 7 s on 4 vCPUs (AMD EPYC).", "Together these used 5.6 vCPU-hours."]}}